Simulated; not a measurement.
{"formula": "Y4SnGe2", "space_group": "I-42d", "property": "electric field gradients and quadrupole couplings", "method": {"name": "r²SCAN", "program": "dft", "known_error": "In our tests on 74 crystals, 83 quadrupole couplings of various elements lay typically 10% from the measured ones, and within 25% four times in five, though small ones can be far off."}, "notes": ["The gradients are for atoms at rest. Vzz is the tensor's principal value of largest size. A coupling is the size of eQVzz/h, for the isotope's tabulated quadrupole moment Q (Stone, IAEA, INDC(NDS)-0833, 2021).", "Spin–orbit coupling is left out, which can move the gradients at and beside Sn. In our tests it moved some heavy elements' by next to nothing, and Bi's in Bi₂Se₃ by over half."], "caution": "Some of these results are doubtful; see the notes after them.", "structure": {"cell": {"a": 9.043, "c": 8.935}, "sites": [["Y", "16e", 0.0664, 0.1786, 0.3147], ["Sn", "4a", 0, 0, 0], ["Ge", "8d", 0.3731, 0.25, 0.125]], "relaxed_in": "r²SCAN", "starting_structure": "a calculated one from the Alexandria database"}, "values": {"sites": {"Y": {"Vzz_1e21_V_per_m2": -2.06, "asymmetry": 0.93}, "Sn": {"Vzz_1e21_V_per_m2": 7.75, "asymmetry": 0.0}, "Ge": {"Vzz_1e21_V_per_m2": 6.68, "asymmetry": 0.49, "Vzz_axis": "at right angles to c", "isotope": "73Ge", "quadrupole_coupling_size_MHz": 31.6, "highest_NQR_line_MHz": 5.17}}}, "ground_state": {"method": "r²SCAN", "program": "dft", "energy_above_hull_meV_per_atom": 21, "magnetic_order": "none"}, "notes_on_the_results": {"notes": ["By Löwdin's projections, Ge's p orbital along the axis of Vzz holds 1.08 electrons, and the two across it 1.15 each on average. These counts move charge from anions to cations, so they compare only between sites with like neighbours, and to about 0.03 electron. In our tests an imbalance of under 0.2 electron followed the gradient poorly.", "At Y and Sn, a coarser mesh of k-points may change the gradient by up to a quarter, or by 0.04 × 10²¹ V/m² where it is small.", "Where the asymmetry is near 1, Vzz's sign and axis say little."]}, "run_times": {"this_property": ["r²SCAN single point with electric field gradients (14 atoms, 8×8×8 k-mesh): 19 s on 16 vCPUs (AMD EPYC).", "r²SCAN single point with electric field gradients (14 atoms, 256 k-points): 37 s on 4 vCPUs (AMD EPYC).", "r²SCAN single point (14 atoms, 256 k-points): 49 s on 4 vCPUs (AMD EPYC).", "Together these used 11 vCPU-minutes."]}}